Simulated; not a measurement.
{"material": "amorphous SiO₂/largely crystalline HfO₂ with an oxide layer of 50% Lu and 50% Tl", "family": "dipole layers between amorphous silica and largely crystalline hafnia", "design": {"dopant": "Tl", "codopant": "Lu", "share": 50}, "added_cations_1e14_per_cm2": {"Lu": 3.63, "Tl": 3.63}, "method": "Learned potentials made this structure. NEP89 quenched the two films, and PET-MAD relaxed them, and then, with every mass set to 25 u, melted the middle of the stack at 5000 K, held it at 3200 K for 4.5 ps, cooled it to 1400 K in 9 ps and then to 100 K, and relaxed it. r²SCAN at 500 eV (PAW, Γ point, dipole correction) then relaxed it for up to 12 steps, towards 0.12 eV/Å. Atoms tagged 0 stayed where the potentials put them, and those tagged 2 moved as one body. The undoped stacks' and crystalline oxides' values were calculated beforehand in the DFT code, with the same PAW files. A threshold shift is the vacuum step of a blank, which is the same stack with a layer of HfO₂, less this stack's.", "check_against_measurements": "This method missed its check: for six elements, differences between mean shifts were 0.32 V off, where 0.25 was allowed and predicting no change gives 0.44. That supports a large change's direction, and not its size. The other quantities are unchecked. No measured shift was compared for Lu. No measured shift was compared for Tl.", "limits": "There is no silicon channel, gate metal or fixed charge, and the layer was put at the interface by hand. The potentials have no explicit long-range electrostatics. PET-MAD's energies favour large dipoles more than r²SCAN's do, so it probably exaggerates differences between layers. The slab's free faces can set its gap. The melt's height is fixed by an assumed volume for each oxide, which the added thickness mostly repeats.", "note": "This is one small glass. Its step scatters from glass to glass by 0.6 to 1.2 V, depending on the layer, so only the mean of many is a prediction. A state's shares are as the DFT code divides it among the atoms, and another division would give other shares.", "zero_of_the_shifts": "The blank only adds HfO₂ to HfO₂, which should shift nothing, yet its vacuum step lies 0.26 ± 0.05 V from that of the stack with no layer, for an unknown cause. So the zero of these shifts is unsure by about that much, and those from the blank were mostly more negative than the measured ones.", "threshold_shift_of_all_cells_V": {"mean": -0.734, "standard_error": 0.084, "cells": 125, "mean_from_the_stack_with_no_layer": -0.454}, "r2SCAN": {"vacuum_step_hafnia_less_silica_eV": -1.002, "slab_gap_eV": 3.939, "highest_filled_state_shares": {"O": 0.66, "Si": 0.02, "Hf": 0.02, "Tl": 0.29, "Lu": 0.01}, "lowest_empty_state_shares": {"O": 0.42, "Si": 0.0, "Hf": 0.32, "Tl": 0.26, "Lu": 0.01}, "threshold_shift_V": -0.569, "largest_force_left_eV_per_angstrom": 0.058, "dopants": {"Lu": {"effective_coordination_number": 5.58, "oxygen_bond_angstrom": 2.224, "share_of_its_oxygens_on_Si": 0.37, "share_of_its_oxygens_on_Hf": 0.68}, "Tl": {"effective_coordination_number": 4.79, "oxygen_bond_angstrom": 2.775, "share_of_its_oxygens_on_Si": 0.55, "share_of_its_oxygens_on_Hf": 0.5}}, "Si_O_Si_bridges": 43, "oxygens_on_one_Si": 10, "O_O_bonds": 0}, "structure_from_the_learned_potentials": {"cell_angstrom": [10.5, 10.5, 29.0], "elements": "O Si Si O O Si Si O O Si O O O O O O Si Si O O O O O Si O O O O O Si O O Si Si Si O O O O O Si O Si O O Si O Si O O O O O O Si Si Si O Si O Si O O O O O Si Si Si O O O O O O O Hf O O Hf Hf O Hf O Hf O O Hf O O O Hf O O Hf O Hf O O Hf O O O O Hf O O O Hf Hf O O O Hf O Hf O Hf O O O Hf O Hf O Hf O O O Hf O O Hf O O Hf O Hf O O O Hf O O Tl O O O Tl O Lu Tl Tl O O O Lu Lu O Lu", "tags": "0111011010010010000011001111000001011000110100110100011000110100110110001221211212112121121222211112112222122112222121112112211212111221221121221111111111111111", "positions_angstrom": [[3.617, 1.126, 7.528], [0.192, 0.489, 11.69], [7.82, 0.725, 11.902], [7.919, 1.021, 10.306], [2.63, 7.328, 5.702], [6.776, 4.615, 11.218], [2.639, 2.188, 11.608], [6.095, 4.151, 5.939], [5.471, 8.1, 11.429], [1.507, 3.139, 6.324], [9.418, 0.23, 6.156], [1.947, 8.202, 10.158], [2.141, 4.634, 6.086], [0.182, 6.115, 6.148], [6.236, 3.276, 10.381], [10.441, 2.784, 5.992], [6.279, 2.517, 6.129], [1.749, 6.162, 6.478], [7.219, 9.412, 7.007], [8.988, 1.961, 8.078], [4.635, 0.008, 13.988], [9.34, 0.998, 12.508], [2.459, 2.173, 5.428], [8.832, 9.543, 7.108], [6.641, 4.476, 12.818], [2.01, 7.788, 12.774], [8.011, 7.564, 10.767], [0.268, 2.212, 15.322], [9.32, 8.074, 6.712], [2.61, 7.685, 8.797], [4.846, 8.746, 6.469], [6.202, 2.205, 7.728], [6.778, 5.261, 6.929], [7.049, 8.183, 11.937], [9.443, 6.507, 7.084], [0.005, 1.104, 10.189], [6.635, 1.496, 12.654], [1.699, 2.822, 7.919], [9.465, 6.393, 8.715], [7.808, 2.2, 5.677], [4.114, 6.594, 16.265], [5.816, 5.815, 10.601], [3.26, 8.761, 6.245], [10.468, 6.765, 11.174], [5.09, 1.649, 5.412], [9.194, 1.832, 6.454], [2.88, 1.703, 10.057], [1.048, 8.001, 11.508], [9.324, 9.931, 8.607], [8.361, 5.027, 10.79], [3.969, 6.852, 9.111], [2.619, 8.9, 7.723], [6.53, 4.688, 8.429], [0.178, 9.377, 11.694], [5.172, 1.432, 13.389], [3.077, 2.262, 8.556], [6.088, 8.315, 7.375], [6.265, 6.781, 6.884], [9.094, 6.433, 10.321], [1.576, 1.088, 12.271], [3.602, 1.123, 5.898], [2.077, 3.667, 11.794], [8.343, 5.433, 6.585], [1.749, 6.509, 8.085], [7.492, 9.693, 12.126], [7.24, 7.543, 13.402], [5.746, 3.326, 8.806], [9.175, 0.903, 9.284], [5.304, 7.242, 10.021], [5.972, 8.356, 9.007], [3.092, 10.142, 5.395], [4.138, 3.494, 8.656], [1.23, 0.639, 17.697], [0.185, 7.837, 21.582], [0.234, 9.588, 23.536], [9.352, 9.162, 16.336], [1.6, 9.587, 22.061], [2.63, 7.004, 15.715], [9.138, 4.469, 18.132], [6.849, 2.58, 22.08], [0.259, 7.914, 19.435], [5.438, 0.835, 21.592], [0.092, 0.379, 16.065], [6.555, 2.416, 19.917], [9.44, 4.331, 23.172], [7.452, 6.117, 15.978], [8.293, 9.584, 23.602], [0.296, 4.152, 19.429], [1.076, 6.032, 19.917], [7.96, 4.33, 21.793], [8.11, 3.219, 16.078], [6.849, 6.081, 22.08], [3.036, 9.585, 23.596], [8.294, 6.084, 23.602], [1.6, 2.586, 22.059], [10.371, 5.588, 15.354], [5.545, 7.885, 19.332], [6.922, 7.988, 17.753], [6.751, 6.313, 19.839], [6.852, 9.582, 22.075], [6.721, 9.602, 19.806], [6.889, 9.835, 15.885], [5.479, 2.58, 23.552], [5.433, 4.33, 21.593], [1.599, 6.087, 22.061], [2.715, 7.837, 21.778], [3.64, 9.678, 16.426], [7.963, 7.832, 21.788], [9.439, 7.833, 23.171], [7.799, 2.736, 18.241], [4.201, 9.412, 19.523], [5.434, 7.826, 21.593], [8.293, 2.58, 23.605], [9.441, 0.834, 23.17], [5.48, 6.078, 23.552], [10.041, 3.898, 16.2], [0.183, 4.335, 21.58], [5.442, 0.739, 19.52], [1.42, 9.724, 19.959], [9.539, 7.036, 18.124], [0.236, 2.586, 23.537], [2.756, 9.837, 18.185], [9.337, 2.556, 19.653], [4.182, 4.334, 23.174], [5.478, 9.582, 23.543], [6.923, 7.933, 15.303], [4.43, 6.951, 17.857], [2.717, 0.834, 21.775], [1.176, 9.469, 15.159], [4.182, 7.833, 23.174], [5.41, 2.316, 14.766], [4.989, 7.628, 15.252], [0.03, 0.894, 19.432], [2.713, 4.339, 21.778], [0.235, 6.084, 23.538], [8.03, 9.787, 17.79], [0.188, 0.84, 21.58], [4.183, 0.833, 23.172], [6.674, 0.925, 17.853], [1.39, 2.52, 19.941], [7.966, 0.833, 21.785], [7.72, 5.99, 18.009], [3.036, 2.585, 23.588], [3.036, 6.087, 23.593], [4.404, 4.283, 19.261], [4.056, 2.046, 12.4], [9.437, 9.592, 19.297], [6.573, 4.299, 17.916], [2.897, 2.983, 16.393], [4.6, 5.109, 15.841], [6.482, 4.256, 15.035], [3.526, 5.4, 12.784], [10.346, 4.03, 12.743], [9.217, 1.066, 17.591], [1.517, 8.204, 17.911], [1.047, 3.969, 17.582], [3.097, 8.851, 14.435], [0.481, 7.485, 16.16], [4.036, 1.135, 18.182], [5.198, 0.582, 16.153]]}, "structure_after_r2SCAN": {"cell_angstrom": [10.5, 10.5, 29.0], "elements": "O Si Si O O Si Si O O Si O O O O O O Si Si O O O O O Si O O O O O Si O O Si Si Si O O O O O Si O Si O O Si O Si O O O O O O Si Si Si O Si O Si O O O O O Si Si Si O O O O O O O Hf O O Hf Hf O Hf O Hf O O Hf O O O Hf O O Hf O Hf O O Hf O O O O Hf O O O Hf Hf O O O Hf O Hf O Hf O O O Hf O Hf O Hf O O O Hf O O Hf O O Hf O Hf O O O Hf O O Tl O O O Tl O Lu Tl Tl O O O Lu Lu O Lu", "tags": "0111011010010010000011001111000001011000110100110100011000110100110110001221211212112121121222211112112222122112222121112112211212111221221121221111111111111111", "positions_angstrom": [[3.617, 1.126, 7.528], [0.178, 0.427, 11.663], [7.814, 0.683, 11.86], [7.916, 0.997, 10.275], [2.63, 7.328, 5.702], [6.738, 4.602, 11.195], [2.582, 2.129, 11.55], [6.095, 4.151, 5.939], [5.46, 8.105, 11.407], [1.507, 3.139, 6.324], [9.418, 0.23, 6.156], [1.885, 8.207, 10.114], [2.141, 4.634, 6.086], [0.182, 6.115, 6.148], [6.225, 3.258, 10.365], [10.441, 2.784, 5.992], [6.279, 2.517, 6.129], [1.749, 6.162, 6.478], [7.219, 9.412, 7.007], [8.988, 1.961, 8.078], [4.595, -0.087, 13.711], [9.329, 0.932, 12.488], [2.459, 2.173, 5.428], [8.832, 9.543, 7.108], [6.586, 4.415, 12.773], [1.945, 7.636, 12.657], [7.978, 7.594, 10.615], [0.239, 2.057, 15.012], [9.32, 8.074, 6.712], [2.61, 7.685, 8.797], [4.846, 8.746, 6.469], [6.202, 2.205, 7.728], [6.778, 5.261, 6.929], [7.061, 8.158, 11.84], [9.443, 6.507, 7.084], [0.007, 1.092, 10.182], [6.603, 1.47, 12.532], [1.699, 2.822, 7.919], [9.465, 6.393, 8.715], [7.808, 2.2, 5.677], [4.044, 6.434, 15.95], [5.79, 5.808, 10.584], [3.26, 8.761, 6.245], [10.403, 6.714, 11.146], [5.09, 1.649, 5.412], [9.194, 1.832, 6.454], [2.87, 1.634, 10.018], [0.975, 7.94, 11.436], [9.324, 9.931, 8.607], [8.303, 5.031, 10.756], [3.969, 6.852, 9.111], [2.619, 8.9, 7.723], [6.53, 4.688, 8.429], [0.119, 9.317, 11.656], [5.131, 1.372, 13.225], [3.077, 2.262, 8.556], [6.088, 8.315, 7.375], [6.265, 6.781, 6.884], [9.044, 6.419, 10.282], [1.587, 0.979, 12.228], [3.602, 1.123, 5.898], [1.96, 3.582, 11.688], [8.343, 5.433, 6.585], [1.749, 6.509, 8.085], [7.491, 9.655, 12.112], [7.344, 7.388, 13.209], [5.746, 3.326, 8.806], [9.181, 0.898, 9.274], [5.296, 7.24, 10.011], [5.972, 8.356, 9.007], [3.092, 10.142, 5.395], [4.138, 3.494, 8.656], [1.166, 0.431, 17.331], [0.116, 7.626, 21.212], [0.165, 9.377, 23.167], [9.283, 8.951, 15.982], [1.531, 9.376, 21.692], [2.583, 6.854, 15.373], [9.097, 4.271, 17.831], [6.78, 2.369, 21.711], [0.23, 7.698, 19.061], [5.368, 0.624, 21.222], [0.006, 0.21, 15.704], [6.49, 2.237, 19.555], [9.371, 4.12, 22.803], [7.47, 5.916, 15.696], [8.224, 9.373, 23.232], [0.276, 3.946, 19.068], [1.044, 5.827, 19.555], [7.891, 4.119, 21.424], [8.126, 2.976, 15.784], [6.78, 5.87, 21.71], [2.966, 9.374, 23.227], [8.225, 5.873, 23.232], [1.53, 2.375, 21.69], [10.367, 5.404, 14.976], [5.486, 7.69, 18.993], [6.875, 7.778, 17.417], [6.675, 6.09, 19.487], [6.783, 9.371, 21.706], [6.671, 9.398, 19.451], [6.831, 9.654, 15.593], [5.41, 2.369, 23.183], [5.364, 4.118, 21.224], [1.53, 5.876, 21.692], [2.646, 7.626, 21.408], [3.618, 9.465, 16.124], [7.894, 7.621, 21.419], [9.37, 7.622, 22.802], [7.778, 2.519, 17.902], [4.157, 9.226, 19.17], [5.365, 7.615, 21.224], [8.224, 2.369, 23.236], [9.372, 0.622, 22.801], [5.41, 5.867, 23.183], [10.019, 3.743, 15.877], [0.114, 4.124, 21.211], [5.386, 0.546, 19.174], [1.38, 9.519, 19.596], [9.497, 6.831, 17.773], [0.167, 2.375, 23.168], [2.694, 9.648, 17.848], [9.302, 2.338, 19.3], [4.113, 4.123, 22.805], [5.409, 9.371, 23.173], [6.911, 7.746, 15.084], [4.348, 6.798, 17.538], [2.648, 0.623, 21.406], [1.145, 9.348, 14.833], [4.113, 7.622, 22.805], [5.368, 2.164, 14.644], [4.975, 7.422, 14.947], [-0.012, 0.683, 19.073], [2.644, 4.128, 21.408], [0.166, 5.873, 23.169], [7.985, 9.587, 17.476], [0.119, 0.629, 21.21], [4.114, 0.622, 22.803], [6.633, 0.724, 17.54], [1.345, 2.299, 19.571], [7.897, 0.622, 21.416], [7.696, 5.786, 17.704], [2.967, 2.374, 23.219], [2.967, 5.876, 23.224], [4.374, 4.077, 18.834], [4.016, 2.089, 12.318], [9.404, 9.372, 18.95], [6.536, 4.085, 17.488], [2.794, 2.764, 15.94], [4.486, 4.924, 15.585], [6.428, 4.084, 14.939], [3.462, 5.293, 12.652], [10.202, 3.912, 12.54], [9.159, 0.841, 17.262], [1.458, 8.019, 17.534], [1.022, 3.799, 17.228], [3.108, 8.73, 14.153], [0.436, 7.334, 15.76], [3.974, 0.952, 17.844], [5.151, 0.392, 15.902]]}, "run_times": ["melt and quench of 2 cells with the learned potential PET-MAD, 64 runs (160 atoms): 1,968 to 5,215 s each on 4 vCPUs (AMD EPYC, Intel Xeon).", "r²SCAN relaxation, 125 runs (160 atoms): 128 to 1,288 s each on 16 vCPUs (AMD EPYC, Intel Xeon).", "HSE06 single point, 4 runs (160 atoms): 514 to 918 s each on 16 vCPUs (AMD EPYC, Intel Xeon)."]}